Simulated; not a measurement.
{"formula": "ScTi2VO6", "space_group": "P1", "property": "spontaneous polarisation and its reversal", "method": {"name": "r²SCAN+U (U = 1.4 eV on Ti and 1 eV on V), by the Berry phase along a path from a relaxed non-polar structure, at 0 K", "program": "The DFT code, with our own scripts for that structure, the path, the branch and the barrier", "known_error": "The error of these figures isn't known, since our tests against measurement counted no such run."}, "notes": ["Of four far references that were found, DFT was given only the two that a learned potential, PET-OMat, chose after relaxing each itself. No value here is the potential's.", "References were sought only in the cell of the crystal's magnetic order. An antipolar order that needs a larger cell wasn't tried, and could lie far lower, even below the crystal.", "The search can miss a real ferroelectric, as in our tests it did NaNO₂, which reverses by turning its groups.", "The remaining notes are on the crystal's structure and ground state.", "In our tests on oxides, the gap in r²SCAN with a U missed measured ones by 0.5 eV on average, and was about as often too wide as too narrow.", "r²SCAN+U can choose the wrong magnetic order, or give one to a crystal that really has none.", "With a U, an order of the d orbitals can distort a crystal far more than it really does."], "caution": "Some of these results are doubtful; see the notes after them.", "structure": {"cell": {"a": 5.166, "b": 5.179, "c": 5.53, "alpha": 90.71, "beta": 117.22, "gamma": 119.69}, "sites": [["Sc", "1a", 0, 0, 0], ["Ti", "1a", 0.5776, 0.2913, 0.8607], ["Ti", "1a", 0.5817, 0.7907, 0.3739], ["V", "1a", 0.9848, 0.4976, 0.4704], ["O", "1a", 0.0794, 0.6809, 0.1611], ["O", "1a", 0.1118, 0.9306, 0.6773], ["O", "1a", 0.4867, 0.413, 0.1723], ["O", "1a", 0.4943, 0.5755, 0.6814], ["O", "1a", 0.7537, 0.1814, 0.6718], ["O", "1a", 0.7617, 0.0898, 0.164]], "relaxed_in": "r²SCAN+U (U = 1.4 eV on Ti and 1 eV on V)", "starting_structure": "a calculated one from the Alexandria database"}, "values": {"spontaneous_polarisation_μC_per_cm2": null, "switching_barrier_upper_bound_meV_per_atom": null, "polar_well_depth_upper_bound_meV_per_atom": null, "ideal_switching_field_upper_bound_MV_per_cm": null}, "ground_state": {"method": "r²SCAN+U", "program": "dft", "energy_above_hull_meV_per_atom": 26, "magnetic_order": "antiferromagnetic"}, "notes_on_the_results": {"notes": ["Those differ slightly, which adds to the error of any difference between the runs, and can by itself fail a check.", "This run failed a check, so its figures are only in these notes, as calculated, and aren't given as values. The route that was found is so long and so high that it says little of the crystal's own polarisation.", "The polarisation came out as 160 μC/cm², along [0.85 −1 −0.13]. The polarisation is the change from the reference, a non-polar structure halfway to the reversed crystal, on the one branch that the Berry phase follows over 11 points of a path from there to the crystal, which are interpolated and not relaxed. It is the charge that this route carries, and one that moves other atoms, or turns whole molecules, can give another size or the opposite sign.", "Relaxed with its symmetry held, the reference has space group C2/m, and came out 353 meV per atom above the crystal.", "With its own axes and origin, it has a = 8.625 Å, b = 5.886 Å, c = 5.377 Å and beta = 126.32°, with Sc at 2a (0, 0, 0), Ti at 2b (0, 0.5, 0), Ti at 2c (0, 0, 0.5), V at 2d (0, 0.5, 0.5), O at 4i (0.2545, 0, 0.571) and O at 8j (0.0659, 0.2421, 0.8069).", "From the reference to the crystal, the crystal's sites move along the polarisation by Sc 0.00, Ti1 +1.52, Ti2 +1.52, V −0.01, O1 +0.43, O2 −0.20, O3 −0.23, O4 +0.44, O5 −0.26 and O6 −0.18 Å, measured from the mean of the O atoms.", "Barrier to reversal: at most 562 meV per atom, at 50% of the way from the crystal to the reference. The points between the two are interpolated and not relaxed, so the hump may be far smaller or absent on a better path, and another route could be easier. Without the hump, the barrier would be the reference's own height.", "Ideal switching field: at most 194 MV/cm, from the path's steepest slope of the energy against the polarisation, with the whole crystal turning over at once. Real crystals switch at far lower fields, by moving the walls between domains, if they don't break down first.", "The path has a gap at every point that was calculated, and the reference's is 0.32 eV.", "Another reference, in space group C2/m, lies 353 meV per atom above the crystal. It gives no polarisation, since a point on the way to it couldn't be calculated.", "The search found only far references, which take a large shear, or a shift of over 1.2 Å for some atom or 0.56 Å as a root mean square. A real crystal may well not switch by so long a route.", "With a U this crystal's electrons have several states, which weren't searched again in the reference. That could therefore lie lower, so its energy, the well's depth and the field aren't given as values. Where a reference slides back into the crystal, it is relaxed again from a symmetric filling of the orbitals, which can leave it tens of meV per atom too high.", "A path with a barrier of over 300 meV per atom doesn't show that a field could reverse the crystal.", "The remaining notes are on the crystal's structure and ground state.", "The crystal's relaxation began in space group R3 with 10 atoms in the primitive cell, and didn't keep that symmetry."]}, "run_times": {"this_property": ["The learned potential PET-OMat, screening of polarisation-switching paths (20 atoms, 4 paths): 26 s on 4 vCPUs (Intel Xeon).", "r²SCAN+U relaxation, 5 runs (20 atoms, spin-polarised): from 21 s (90 k-points, 5 steps) to 92 s (90 k-points, 17 steps) on 16 vCPUs (AMD EPYC), summing to 4.4 min.", "r²SCAN+U single point (20 atoms, 180 k-points, spin-polarised): 26 s on 16 vCPUs (AMD EPYC).", "r²SCAN+U single point with band energies, 6 runs (20 atoms, 180 k-points, spin-polarised): from 26 s (bands at 30 k-points) to 53 s (bands at 286 k-points) on 16 vCPUs (AMD EPYC), summing to 3.6 min.", "r²SCAN+U single point with Berry-phase polarisation, 15 runs (20 atoms, 120 k-points, spin-polarised): 94 s to 5.4 min each on 16 vCPUs (AMD EPYC), summing to 40 min.", "r²SCAN+U single point with Berry-phase polarisation (20 atoms, 120 k-points, spin-polarised): 29 s on 16 vCPUs (AMD EPYC).", "r²SCAN+U single point with Berry-phase polarisation, with its SCF unconverged, 2 runs (20 atoms, 120 k-points, spin-polarised): 6.3 to 9.1 min each on 16 vCPUs (AMD EPYC).", "Together these used 17 vCPU-hours."]}}